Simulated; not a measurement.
{"material": "amorphous Hf₆₀Al₁₆Zr₁₆Ba₈ oxide", "nominal_atomic_percent": {"Al": 5.63, "Ba": 2.82, "Hf": 21.13, "O": 64.79, "Zr": 5.63}, "how_its_cells_were_made": "The learned potential PET-MAD-S 1.6 cooled 6 melts of about 100 atoms (starting temperature 4200 to 4500 K) at 92 to 99 K/ps, with its pressure corrected to DFT's, to 45% of their starting temperature, and then to 300 K in a few ps. VASP, in r²SCAN+rVV10 without spin, then relaxed each glass's atoms and volume at 0 K. Springs kept the hot anions from pairing. So fast a quench leaves more disorder than a real glass has, and the composition may really crystallise or unmix.", "cell": "Number 1 of 6. One cell's values scatter about the glass's.", "atoms_in_the_cell": {"Al": 6, "Ba": 3, "Hf": 21, "O": 66, "Zr": 6}, "structure": {"method": "A learned potential's quench, last relaxed in r²SCAN+rVV10 by our DFT code.", "cubic_cell_side_angstrom": 10.953, "positions_angstrom": {"Al": [[4.15, 6.13, 4.96], [0.31, 8.84, 6.0], [3.0, 9.05, 4.39], [10.5, 3.8, 2.56], [2.57, 0.7, 10.05], [0.21, 6.83, 8.62]], "Ba": [[5.05, 0.61, 1.99], [8.35, 6.15, 5.24], [0.42, 1.1, 4.77]], "Hf": [[7.4, 2.29, 5.54], [8.07, 10.25, 7.03], [8.17, 6.99, 9.15], [6.57, 4.23, 8.13], [9.81, 4.14, 7.99], [0.76, 3.63, 10.73], [5.42, 0.82, 8.82], [9.09, 0.77, 1.79], [5.16, 10.69, 5.79], [2.29, 9.38, 7.93], [6.11, 6.65, 0.77], [8.59, 9.78, 4.02], [5.84, 8.2, 3.56], [4.1, 2.76, 5.82], [6.12, 4.07, 2.75], [5.55, 7.79, 7.31], [2.3, 6.72, 0.41], [8.01, 3.23, 10.95], [1.0, 6.56, 3.63], [3.0, 5.51, 8.32], [1.07, 4.49, 5.91]], "O": [[9.57, 6.16, 7.82], [6.22, 7.68, 9.86], [2.17, 10.19, 3.27], [0.67, 3.86, 3.98], [2.84, 8.65, 0.47], [9.63, 4.16, 0.93], [8.14, 4.76, 9.42], [5.81, 9.89, 7.64], [10.69, 10.92, 0.61], [8.22, 3.63, 6.94], [4.01, 8.08, 8.61], [4.77, 4.75, 8.91], [4.0, 1.9, 10.0], [1.25, 10.27, 6.47], [4.28, 3.33, 1.8], [0.63, 7.75, 1.7], [8.58, 0.65, 5.3], [6.83, 9.6, 5.28], [2.81, 2.31, 4.38], [6.16, 6.1, 2.74], [9.77, 2.23, 2.87], [0.02, 6.08, 5.38], [5.85, 10.65, 10.42], [7.55, 10.78, 2.61], [10.04, 7.51, 9.88], [5.5, 8.47, 1.48], [3.77, 7.5, 3.83], [1.32, 8.26, 4.65], [0.78, 8.01, 7.45], [2.63, 0.29, 0.79], [1.31, 1.92, 9.81], [3.65, 9.29, 6.15], [2.6, 4.38, 10.23], [7.89, 8.04, 3.41], [9.56, 9.13, 5.74], [6.73, 6.16, 7.69], [3.89, 6.38, 6.74], [10.2, 10.35, 3.0], [10.23, 5.69, 2.81], [2.2, 5.67, 2.16], [7.48, 3.78, 4.17], [10.77, 3.1, 6.56], [4.18, 1.15, 7.02], [1.92, 6.96, 9.35], [6.88, 1.05, 7.24], [6.32, 4.57, 0.57], [3.67, 10.52, 9.13], [2.84, 3.93, 6.92], [8.1, 6.74, 0.37], [4.68, 9.89, 3.94], [2.46, 5.43, 4.65], [0.84, 5.13, 8.01], [10.06, 2.96, 9.56], [1.23, 10.43, 9.34], [1.13, 3.21, 1.64], [7.77, 8.39, 7.77], [4.6, 4.41, 4.22], [4.22, 6.19, 0.22], [7.17, 2.53, 1.7], [5.62, 1.53, 4.75], [6.37, 2.69, 9.57], [8.7, 1.32, 10.82], [5.77, 7.08, 5.31], [0.49, 5.64, 10.87], [5.82, 3.5, 6.47], [9.45, 10.91, 8.24]], "Zr": [[1.36, 9.9, 1.53], [4.69, 9.02, 10.37], [9.99, 6.5, 0.92], [10.5, 0.73, 9.68], [4.51, 3.72, 10.68], [2.67, 3.86, 3.07]]}}, "density": {"method": "The volume that VASP's r²SCAN+rVV10 gave after the learned potential's quench.", "known_error": "It was 4% from the measured density (root mean square) in 45 oxide glasses and dense films.", "g_per_cm3": 7.49}, "thermal_conductivity": {"method": "Calculated by the harmonic theory of Allen and Feldman, in r²SCAN+rVV10 without spin, by our plane-wave PAW DFT code. That relaxed the cell's atoms again at its volume, to 0.003 eV/Å, and found its force constants by perturbation theory, at 500 eV and Γ. They were interpolated to 4×4×4 wavevectors, with the long-ranged forces of the Born charges. A mode's diffusivity sums its couplings to the others by the heat flux, and we gave that sum's delta function a Gaussian's standard deviation of 1.2 meV, which is four spacings of the lower half of the modes. The modes have Bose–Einstein statistics, and the structure is frozen at every temperature. Anharmonicity, the long free paths of sound waves, any electrons' heat and a film's interfaces are left out.", "known_error": "It usually reads low, and it failed its check on films. For about 55 bulk oxide glasses at room temperature, it gave a median 0.8 of the measured value, and 0.65 to 1.1 for eight in ten. About a quarter of those were measured as diffusivities, which we multiplied by our own heat capacities. For 19 oxide and nitride films the median was 0.8 too, but that range was 0.5 to 1.6, and it predicted the changes between one laboratory's films no better than assuming none. In–Zn and In–Ga–Zn oxides read 0.45 to 0.75, and no oxide of Hf or Zr could be checked. Other temperatures are nearly unchecked, and the cold values can be much lower still, as Si₃N₄'s was at 100 K.", "cautions": ["Some of these results are doubtful; see the notes after them."], "at_300_k_w_per_m_k": 0.749, "along_x_y_and_z_at_300_k_w_per_m_k": [0.801, 0.705, 0.741], "by_temperature_w_per_m_k": {"100 K": 0.355, "150 K": 0.496, "200 K": 0.606, "250 K": 0.689, "300 K": 0.749, "400 K": 0.825, "500 K": 0.868, "600 K": 0.894}, "notes_on_the_results": {"cautions": ["In this cell, some interpolated modes away from Γ are imaginary, and are left out."]}}, "dielectric_response": {"method": "Perturbation theory in r²SCAN+rVV10 by our DFT code, on a shifted 2×2×2 mesh, with the ions' part from the harmonic modes at Γ. One soft mode can dominate that part in a cell.", "known_error": "These weren't themselves checked against measurements. In 356 oxide cells both constants were a median 2% above those of a method in VASP, whose static constant erred by about 25% against measured oxides. That one was 1.6 to 1.8 times too high for five of nine films with much La or Zr, and only 0.4 to 0.6 of the four highest measured constants, those of Nb₂O₅, SrTa₂O₆, LaLuO₃ and a bismuth borate.", "electronic_dielectric_constant": 4.02, "static_dielectric_constant": 16.3, "mean_born_charges_e": {"Al": 2.96, "Ba": 2.87, "Hf": 4.79, "O": -2.37, "Zr": 4.95}}, "run_times": ["r²SCAN+rVV10 relaxation, perturbation theory with a field and Allen–Feldman sums in our DFT code (102 atoms): 773 s on 16 vCPUs (AMD EPYC)."]}